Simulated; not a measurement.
{"formula": "Ba2GaSnSe5", "space_group": "Cmc2_1", "property": "Mössbauer parameters", "of": {"nucleus": "119Sn"}, "method": {"name": "r²SCAN+rVV10", "program": "dft", "known_error": "In our tests its isomer shifts missed 27 measured ones by 0.12 mm/s on average, and its splittings were typically a quarter off, and too large for tin(II)."}, "notes": ["The parameters are for atoms at rest. Velocities are for the γ ray of 23.87 keV. The splitting has the sign of eQVzz, for the excited level's tabulated quadrupole moment Q of −132 mb (Stone, IAEA, INDC(NDS)-0833, 2021).", "The isomer shift is against CaSnO₃ or SnO₂, from the density at the nucleus by a straight line that is fitted to the measured shifts of 27 sites. How well it ranks similar crystals hasn't been tested.", "Spin–orbit coupling is left out, which can move the gradients at and beside Sn. In our tests it moved some heavy elements' by next to nothing, and Bi's in Bi₂Se₃ by over half."], "structure": {"cell": {"a": 4.261, "b": 19.027, "c": 12.768}, "sites": [["Ba", "4a", 0, 0.1145, 0], ["Ba", "4a", 0, 0.1244, 0.3754], ["Ga", "4a", 0, 0.4352, 0.2457], ["Sn", "4a", 0, 0.2153, 0.6609], ["Se", "4a", 0, 0.0483, 0.6437], ["Se", "4a", 0, 0.2862, 0.0185], ["Se", "4a", 0, 0.312, 0.3093], ["Se", "4a", 0, 0.3531, 0.6855], ["Se", "4a", 0, 0.4984, 0.4056]], "relaxed_in": "r²SCAN+rVV10", "starting_structure": "a calculated one from the Alexandria database"}, "values": {"sites": {"Sn": {"isomer_shift_mm_per_s": 2.67, "quadrupole_splitting_mm_per_s": 0.49, "Vzz_1e21_V_per_m2": -5.78, "asymmetry": 0.34, "Vzz_axis": "towards a neighbouring Se"}}}, "ground_state": {"method": "r²SCAN+rVV10", "program": "dft", "energy_above_hull_meV_per_atom": 49, "magnetic_order": "none"}, "notes_on_the_results": {"notes": ["By Löwdin's projections, Sn's valence shell holds 1.56 s and 1.86 p electrons, of which the p orbital along the axis of Vzz holds 0.64 electrons, and the two across it 0.61 each on average. These counts move charge from anions to cations, so they compare only between sites with like neighbours, and to about 0.03 electron. In our tests an imbalance of under 0.2 electron followed the gradient poorly. In a few test crystals an s electron was worth about +3.6 mm/s of shift, and a p electron −0.4."]}, "run_times": {"this_property": ["r²SCAN+rVV10 single point with electric field gradients, 2 runs (18 atoms): 52 s (180 k-points) and 69 s (432 k-points) on 16 vCPUs (AMD EPYC).", "r²SCAN+rVV10 single point (18 atoms, 180 k-points): 70 s on 16 vCPUs (AMD EPYC).", "Together these used 51 vCPU-minutes."]}}